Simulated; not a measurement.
{"formula": "Cu2GeTeS2", "space_group": "Imm2", "property": "Bader charges", "method": {"name": "r²SCAN, with Bader's analysis of the density", "program": "our DFT code", "known_error": "In our tests on over 100 crystals, our DFT code's and VASP's mean charges of an element differed by 0.01 e in the median, and by about 0.3 e at most, in perchlorates, where our DFT code's match a calculation with all the electrons."}, "notes": ["A Bader charge is not an oxidation state: in a salt it's usually smaller, and in an alloy it also counts how the atoms share the space.", "Our own script averages the atoms' charges, and gives any maximum of the density on a bond between two like atoms of a non-metal or metalloid to those atoms.", "The values leave out spin–orbit coupling.", "The remaining notes are on the crystal's structure and ground state.", "r²SCAN puts Cu's and Ag's filled d levels too high, so such a compound's gap is typically 0.6 to 1.1 eV too narrow, and can close."], "values": {"mean_charges_e": {"Cu": 0.48, "Ge": 0.9, "Te": -0.23, "S": -0.81}, "mean_basin_volumes_Å3": {"Cu": 14.5, "Ge": 16.4, "Te": 32.5, "S": 23.6}}, "structure": {"cell": {"a": 3.933, "b": 11.466, "c": 5.55}, "sites": [["Cu", "4d", 0, 0.3153, 0], ["Ge", "2a", 0, 0, 0.0869], ["Te", "2b", 0, 0.5, 0.2739], ["S", "4d", 0, 0.1706, 0.2858]], "relaxed_in": "r²SCAN", "starting_structure": "a calculated one, made by putting other elements into a structure from the Materials Project or the Crystallography Open Database and relaxing it with the learned potential PET-OMat"}, "ground_state": {"method": "r²SCAN", "program": "our DFT code", "energy_above_hull_meV_per_atom": 25, "magnetic_order": "none"}, "run_times": {"this_property": ["Our DFT code, r²SCAN single point with Bader charges (6 atoms, 320 k-points): 16 s on 4 vCPUs (AMD EPYC)."]}}